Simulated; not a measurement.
{"formula": "Na4MnO4", "space_group": "P-1", "property": "refractive index and optical absorption", "method": {"name": "r²SCAN+U by independent particles, moved to HSE06's gap, without excitons, local fields, phonons or spin–orbit coupling", "program": "dft", "known_error": "We have no test on magnets, and in our tests on 54 other crystals with direct gaps over 1.2 eV, it missed the refractive index measured below the gap by 3% on average."}, "notes": ["The onsets share the error of HSE06's gap. In our tests on 44 magnetic insulators of 3d metals, HSE06 missed the measured gap, mostly an edge of absorption, by 0.7 eV on average, and was usually too wide.", "Coordinates of k are in the reciprocal axes of the conventional cell.", "The remaining notes are on the crystal's structure and ground state.", "In our tests on oxides, the gap in r²SCAN with a U missed measured ones by 0.5 eV on average, and was about as often too wide as too narrow.", "r²SCAN+U can choose the wrong magnetic order, or give one to a crystal that really has none."], "caution": "Some of these results are doubtful; see the notes after them.", "structure": {"cell": {"a": 5.562, "b": 5.796, "c": 8.515, "alpha": 88.03, "beta": 70.96, "gamma": 67.78}, "sites": [["Na", "2i", 0.0501, 0.2251, 0.4342], ["Na", "2i", 0.2129, 0.2511, 0.024], ["Na", "2i", 0.2506, 0.734, 0.1722], ["Na", "2i", 0.4316, 0.2674, 0.6137], ["Mn", "2i", 0.3951, 0.7833, 0.7544], ["O", "2i", 0.1931, 0.9912, 0.6435], ["O", "2i", 0.2545, 0.6089, 0.9114], ["O", "2i", 0.3247, 0.4708, 0.3819], ["O", "2i", 0.4485, 0.0207, 0.1989]], "relaxed_in": "r²SCAN+U (U = 1.7 eV on Mn)", "starting_structure": "a calculated one from the Materials Project"}, "values": {"refractive_index_at_long_wavelengths": 1.76, "electronic_permittivity": 3.09, "refractive_index_at_589_nm": 1.84, "refractive_index_at_589_nm_by_polarisation": {"at 29° from c": 1.76, "nearly perpendicular to the bc plane": 1.82, "at 30° from b": 1.94}, "birefringence_at_long_wavelengths": 0.132, "birefringence_at_589_nm": 0.187, "abbe_number": null, "onset_of_direct_absorption_at_1_per_μm_eV": 2.56, "onset_above_band_gap_eV": 0.18, "onset_of_direct_absorption_at_10_per_μm_eV": 3.74, "direct_absorption_at_589_nm_per_μm": 0, "efficiency_of_an_ideal_solar_cell_0.5_μm_thick_by_direct_absorption_percent": 9.9}, "ground_state": {"method": "r²SCAN+U", "program": "dft", "energy_above_hull_meV_per_atom": 27, "magnetic_order": "ferromagnetic", "kind_of_order_is_decided_in_this_method": false}, "notes_on_the_results": {"notes": ["Every transition is moved up by 1.38 eV, which makes the least direct gap 2.53 eV, as in HSE06. The band gap in HSE06 is 2.38 eV, and without phonons nothing is absorbed between the two.", "The transition across r²SCAN+U's least direct gap, at the zone-boundary point k = (0.5, 0, 0), is forbidden or nearly so: its Kane energy 2|p|²/m is under 0.01 eV. No transition at that point up to 3.0 eV higher has a mean Kane energy of 1 eV.", "Some polarisation reaches 1 per μm at 2.54 eV, and at 2.64 eV all of them do, a spread of 0.10 eV. The first polarisation lies at 44° from b and the last at 35° from c, 84° apart.", "Up to 10 eV, the mean ε₂, smoothed by 0.1 eV, has 6 peaks, of which the lowest in energy and the most prominent are 0.90 at 2.9 eV, 1.1 at 3.8 eV, 1.9 at 5.0 eV and 4.1 at 6.4 eV.", "The mean index rises by 0.1708 from 656 to 486 nm, for an Abbe number of 4.9, which doesn't count, since the crystal absorbs at or near those wavelengths.", "Sunlight (AM1.5G) offers 7.8 mA/cm² above the band gap of 2.38 eV, of which a film 500 nm thick on a mirror, with no reflection at its front, absorbs 5.2 by direct transitions. With only the radiative loss of a perfect absorber with that gap, a film's efficiency would be 9.9%. That is as uncertain as the absorption near the edge.", "The shift exceeds the gap that it corrects, so the strength of the absorption near the edge is uncertain. Where that absorption is strong, the index is uncertain too, even at long wavelengths. In a magnet one shift for all transitions is crude, and those within an ion's own shell, which colour many such crystals, are missing.", "The remaining notes are on the crystal's structure and ground state.", "The magnetic order is undecided, since the lowest states are too close to rank with confidence.", "The gap depends on the order: in r²SCAN+U and on the same k-points, another state, with opposed spins and no net moment, has a gap that is 0.20 eV wider."]}, "run_times": {"this_property": ["HSE06 single point with band energies (18 atoms, 32 k-points, bands at 1 k-point, spin-polarised): 80 s on 16 vCPUs (Intel Xeon).", "r²SCAN+U single point with independent-particle optics (18 atoms, 192 k-points, 141 bands, k·p interpolation between the k-points, spin-polarised): 1.8 min on 16 vCPUs (Intel Xeon).", "r²SCAN+U single point with independent-particle optics (18 atoms, 192 k-points, 1 k-point for the optics, 34 empty bands, spin-polarised): 2.7 min on 16 vCPUs (Intel Xeon).", "Together these used 93 vCPU-minutes."]}}